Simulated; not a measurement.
{"formula": "VPt", "space_group": "P4/mmm", "property": "lattice thermal conductivity", "of": {"temperature_K": 300}, "method": {"name": "the phonons' Boltzmann equation with three-phonon, four-phonon and isotope scattering but none by electrons or spins, and wave-like tunnelling between branches, on forces from r²SCAN", "program": "The DFT code, phono3py 4.13 and FourPhonon 1.3, with our own scripts for the force constants", "known_error": "In our test on six metals, against the lattice's part in published calculations that have the electrons' scattering, three came within 15% and three were about 2 to 4 times too high, and four carbides and nitrides that we checked for their high values were 4 to 9 times too high."}, "notes": ["The conductivity is a mean over directions, for the perfect lattice as it is at 0 K, whether or not that survives to this temperature.", "The force constants were fitted to the forces in 78 randomly displaced supercells, without the long-range forces of Born charges, which need a gap.", "The forces are those of the antiferromagnetic state that was calculated, at 0 K. Heat that the spins carry is left out, and so is their scattering of phonons. That scattering would lower the lattice's part, above all where the spins are disordered.", "In r²SCAN the crystal has no gap, or one of under 0.1 eV. Heat that electrons carry, which is most of a good metal's, is left out, and so is their scattering of phonons. In our test, InAs, InSb and black phosphorus, whose calculated gaps are under 0.1 eV, came within 13% of their measured conductivities. Cu, TiC and θ-TaN came within 15% of the lattice's part in published calculations that have that scattering, but W was 4 times as high. Al was about 2 to 3.5 times as high as published even without it. TiN, HfN, TaC and NbC, which were checked for their high values, were 4 to 9 times as high as published lattice parts.", "The strongest bonds set the cubic forces' share, which says little of a loosely held atom.", "The carriers' medians are weighted by the heat that each mode carries, and that of the free path needn't be the product of the other two. These medians follow whichever modes still carry the heat, so more scattering can raise them.", "The carriers' speed along a direction is only its part that way, and the figures that name no direction are of the mean.", "Branches are counted from the lowest at each wavevector.", "The phonons' mesh has 10,625 wavevectors, and a listed mode's share of the heat is that of all its equivalent wavevectors together. The modes nearest Γ also stand for the longer waves that the mesh misses, so their shares, and those of the lowest frequencies, depend on the mesh.", "The grains' walls are taken to scatter every phonon. The values by axis within one grain have the bulk crystal's tunnelling.", "The heat capacity and the diffusivity too are the vibrations' alone.", "The supercells' electrons are smeared by 0.2 eV, which weakens any anomaly that comes from the Fermi surface.", "Wavevectors q are in the reciprocal axes of the conventional cell.", "The values leave out spin–orbit coupling.", "The remaining notes are on the crystal's structure and ground state.", "A real form can lie above another if it is made at high pressure or temperature. DFT can also misrank two forms, as r²SCAN puts rutile above anatase, and hcp Co above bcc.", "r²SCAN can give a metal moments that are too large, or that the real one lacks, and can choose the wrong order."], "caution": "The crystal's structure or ground state is in some doubt; see the notes after the results.", "structure": {"cell": {"a": 2.706, "c": 3.878}, "sites": [["V", "1a", 0, 0, 0], ["Pt", "1d", 0.5, 0.5, 0.5]], "relaxed_in": "r²SCAN", "starting_structure": "a measured one from the Crystallography Open Database"}, "values": {"conductivity_W_per_m_K": 20, "conductivity_by_axis_W_per_m_K": {"a": 25, "b": 25, "c": 9.0}, "isotopically_pure_conductivity_W_per_m_K": 20, "conductivity_in_100_nm_grains_W_per_m_K": 13, "conductivity_by_axis_within_one_100_nm_grain_W_per_m_K": {"a": 18, "b": 18, "c": 4.5}, "frequency_below_which_heat_is_carried_in_100_nm_grains_cm-1": {"50%": 117, "90%": 205}, "percent_of_heat_by_the_lowest_three_branches_in_100_nm_grains": 84, "lattice_thermal_diffusivity_mm2_per_s": 7.2, "isochoric_heat_capacity_MJ_per_m3_K": 2.74, "heat_carriers": {"median_free_path_nm": 31, "median_speed_km_per_s": 2.6, "median_lifetime_ps": 12, "percent_of_heat_capacity_that_carries_half_the_heat": 4.7}, "heat_carriers_along_the_best_direction": {"median_speed_km_per_s": 2.2, "median_lifetime_ps": 11, "percent_of_heat_capacity_that_carries_half_the_heat": 3.3}, "heat_carriers_along_the_worst_direction": {"median_speed_km_per_s": 2.3, "median_lifetime_ps": 30, "percent_of_heat_capacity_that_carries_half_the_heat": 0.28}, "frequency_below_which_heat_is_carried_cm-1": {"50%": 103, "90%": 189}, "percent_of_heat_by_frequency_cm-1": {"0 to 25": 5, "25 to 50": 16, "50 to 75": 13, "75 to 100": 13, "100 to 125": 20, "125 to 150": 12, "150 to 175": 7, "175 to 200": 6, "200 to 225": 5, "over 225": 3}, "percent_of_heat_by_branch": {"1": 17, "2": 39, "3": 32, "4": 5, "5": 5, "6": 1}, "modes_that_carry_the_most_heat": [{"branch": 3, "at": "q = (0, 0, 1/17)", "equivalent_wavevectors": 2, "frequency_cm-1": 27, "speed_km_per_s": 5.2, "lifetime_ps": 290, "percent_of_heat": 2.2}, {"branch": 3, "at": "q = (1/25, 0, 0)", "equivalent_wavevectors": 4, "frequency_cm-1": 27, "speed_km_per_s": 5.5, "lifetime_ps": 100, "percent_of_heat": 1.7}, {"branch": 3, "at": "q = (1/25, 1/25, 0)", "equivalent_wavevectors": 4, "frequency_cm-1": 32, "speed_km_per_s": 4.5, "lifetime_ps": 160, "percent_of_heat": 1.5}, {"branch": 2, "at": "q = (1/25, 0, 1/17)", "equivalent_wavevectors": 8, "frequency_cm-1": 22, "speed_km_per_s": 3.0, "lifetime_ps": 130, "percent_of_heat": 1.1}, {"branch": 3, "at": "q = (1/25, 0, 1/17)", "equivalent_wavevectors": 8, "frequency_cm-1": 38, "speed_km_per_s": 5.2, "lifetime_ps": 44, "percent_of_heat": 1.1}, {"branch": 3, "at": "q = (2/25, 1/25, 0)", "equivalent_wavevectors": 8, "frequency_cm-1": 55, "speed_km_per_s": 5.0, "lifetime_ps": 53, "percent_of_heat": 1.0}, {"branch": 1, "at": "q = (1/25, 0, 1/17)", "equivalent_wavevectors": 8, "frequency_cm-1": 19, "speed_km_per_s": 3.1, "lifetime_ps": 94, "percent_of_heat": 0.8}, {"branch": 1, "at": "q = (1/25, 0, 0)", "equivalent_wavevectors": 4, "frequency_cm-1": 9, "speed_km_per_s": 1.8, "lifetime_ps": 480, "percent_of_heat": 0.8}], "heat_capacity_weighted_anharmonic_linewidth_percent_of_frequency": 0.84, "cubic_forces_at_classical_thermal_displacements_percent_of_harmonic": 14, "four_phonon_percent_of_heat_carrying_phonons_scattering": 7, "tunnelling_percent_of_conductivity": 0}, "ground_state": {"method": "r²SCAN", "program": "dft", "energy_above_hull_meV_per_atom": 41, "magnetic_order": "antiferromagnetic"}, "notes_on_the_results": {"notes": ["The conductivity would be 10% higher without four-phonon scattering, and 4% lower in the relaxation-time approximation.", "Our own correction for the longest sound waves, which phono3py's mesh samples poorly, gives 5% of the conductivity.", "By the fitted force constants, the lowest optical mode at Γ is 169 cm⁻¹, moving the atoms mostly perpendicular to c, with 79% of its kinetic energy on V and 21% on Pt; and the lowest mode of the waves that double the cell, at M, is 82 cm⁻¹, moving the atoms mostly along c, with 100% of its kinetic energy on Pt.", "A separate calculation of its harmonic spectrum, by frozen waves, found no imaginary mode at its own wavevectors.", "The remaining notes are on the crystal's structure and ground state.", "The crystal lies 41 meV per atom above another structure of this formula, one from the Materials Project in space group Pmma."]}, "run_times": {"this_property": ["Drawing of randomly displaced supercells: 1 s on 4 vCPUs (Intel Xeon).", "r²SCAN single point, 82 runs (spin-polarised): from 23 s (16 atoms, 75 k-points) to 3.6 min (32 atoms, 96 k-points) on 16 vCPUs (AMD EPYC), summing to 99 min.", "phono3py and FourPhonon, phonon Boltzmann transport with three-phonon scattering and randomly sampled four-phonon processes, after a fit of force constants to given forces (2 atoms, 10,625 three-phonon q-points): 4.4 min on 16 vCPUs (Intel Xeon).", "Together these used 27 vCPU-hours."]}}